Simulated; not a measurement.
{"formula": "NbCoNiGa", "space_group": "F-43m", "property": "magnetic ground state among collinear orders", "method": {"name": "r²SCAN", "program": "dft", "known_error": "On metals of V to Ni other than oxides and halides in our tests, it told rightly whether a magnet has a net moment or is an antiferromagnet in 82 of 96, made strong magnets' net moments 14% too large on average, and gave moments to 13 of 22 that have no magnetic order. Its competing phases and elements may have used any of our builds. Put on one zero, their energies agreed within 0.13 meV per atom in nine of ten, but about one magnetic run in fifty ended in another state."}, "notes": ["The moments are spins alone, and a site's is that within a sphere whose radius is about 0.4 of its atom's shortest bond.", "r²SCAN puts the magnetic metals Cr, Fe and Co too low in energy beside many of their compounds, so one that has been made can seem unstable, most of all where that element is among its competing phases.", "Plain r²SCAN's moments in the antiferromagnetic metals that we tested were about right where the measured ones are large, but 1 to 2 μB too high where those are about 2 μB or less. Plain r²SCAN also gives moments, small or large, to many metals that have no magnetic order."], "caution": "Some of these results are doubtful; see the notes after them.", "values": {"magnetic_order": "antiferromagnetic", "kind_of_order_is_decided_in_this_method": true, "net_moment_μB_per_formula_unit": 0.0, "site_moments_μB": {"Co": [1.45, -1.45], "Ni": [0.13, -0.13]}, "list_of_orders": [{"order": "the ground state's order (spins opposed in half of the Co–Co pairs at 4.21 Å)", "energy_meV_per_magnetic_atom": -33}, {"order": "parallel spins", "energy_meV_per_magnetic_atom": 0}, {"order": "spins opposed in 2/3 of the Co–Co pairs at 4.21 Å", "energy_meV_per_magnetic_atom": 4.9}]}, "structure": {"cell": {"a": 5.949}, "sites": [["Nb", "4a", 0, 0, 0], ["Co", "4c", 0.25, 0.25, 0.25], ["Ni", "4d", 0.75, 0.75, 0.75], ["Ga", "4b", 0.5, 0.5, 0.5]], "relaxed_in": "r²SCAN", "starting_structure": "a calculated one from the Alexandria database"}, "ground_state": {"method": "r²SCAN", "program": "dft", "energy_above_hull_meV_per_atom": 63}, "notes_on_the_results": {"notes": ["By their coarse meshes of k-points, the list's energies can be several meV off.", "The crystal's relaxation began in space group I-4m2 with 4 atoms in the primitive cell, and ended within 0.03 Å of the higher symmetry of space group F-43m.", "Spins are opposed in half of the Co–Co pairs at 4.21 Å and in all at 5.95 Å. The spins form alternating (111) layers, 3.4 Å apart.", "This is the lowest state found from 16 collinear starts. The list's distances and energies, per Co, are from rougher runs with fewer k-points, on one structure close to the final one. With the two compared states relaxed and with the full k-points, this state lies 15.7 meV per Co below parallel spins.", "In its magnetic order, a distortion strains the crystal by up to 0.5% and shifts atoms by up to 0.03 Å, which is averaged out in the structure that is given."]}}